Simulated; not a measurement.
{"material": "amorphous Ti₃₆Ge₃₁Hf₂₆La₇ oxide", "nominal_atomic_percent": {"Ge": 10.46, "Hf": 8.77, "La": 2.36, "O": 66.27, "Ti": 12.14}, "how_its_cells_were_made": "The learned potential PET-MAD-S 1.6 cooled 6 melts of about 100 atoms (starting temperature 3700 to 4200 K) at 81 to 93 K/ps, with its pressure corrected to DFT's, to 45% of their starting temperature, and then to 300 K in a few ps. VASP, in r²SCAN+rVV10 without spin, then relaxed each glass's atoms and volume at 0 K. Springs kept the hot anions from pairing. So fast a quench leaves more disorder than a real glass has, and the composition may really crystallise or unmix.", "cell": "Number 4 of 6. One cell's values scatter about the glass's.", "atoms_in_the_cell": {"Ge": 10, "Hf": 8, "La": 4, "O": 66, "Ti": 12}, "structure": {"method": "A learned potential's quench, last relaxed in r²SCAN+rVV10 by our DFT code.", "cubic_cell_side_angstrom": 10.832, "positions_angstrom": {"Ge": [[0.23, 8.71, 1.51], [3.62, 9.29, 8.99], [1.62, 10.55, 5.01], [7.04, 2.9, 3.55], [3.23, 1.19, 7.3], [1.7, 4.13, 3.49], [3.83, 6.49, 2.91], [0.08, 0.7, 7.65], [6.5, 8.24, 9.8], [1.38, 5.5, 6.34]], "Hf": [[9.58, 8.63, 8.91], [8.61, 2.77, 9.06], [5.63, 5.1, 5.43], [1.64, 1.13, 1.94], [7.38, 8.47, 6.19], [9.54, 5.77, 2.57], [10.36, 7.85, 5.0], [4.05, 6.03, 8.28]], "La": [[9.18, 0.47, 4.31], [6.3, 5.41, 0.89], [1.97, 3.46, 9.72], [3.9, 9.29, 1.63]], "O": [[9.46, 8.24, 6.72], [8.97, 1.86, 0.09], [8.82, 6.37, 9.02], [4.79, 0.93, 6.1], [10.73, 1.58, 2.89], [7.12, 6.37, 6.42], [6.71, 2.01, 8.13], [5.57, 4.68, 7.54], [7.26, 7.84, 0.47], [3.88, 8.06, 7.77], [10.33, 3.74, 9.18], [2.61, 2.68, 3.14], [2.2, 5.16, 7.84], [5.04, 9.16, 10.11], [3.97, 0.02, 8.36], [3.12, 6.81, 9.86], [4.03, 6.23, 6.09], [5.31, 2.5, 10.62], [1.78, 4.24, 5.21], [6.37, 0.31, 0.91], [2.54, 0.08, 3.53], [1.34, 7.08, 5.61], [4.8, 3.34, 4.94], [8.27, 4.13, 7.38], [8.88, 4.34, 1.32], [7.45, 4.35, 4.5], [0.71, 10.34, 1.39], [10.56, 5.22, 6.92], [0.11, 4.21, 2.74], [0.77, 5.57, 10.39], [10.82, 10.03, 8.47], [7.1, 4.21, 9.61], [3.81, 2.66, 8.07], [5.21, 5.71, 3.61], [6.01, 8.96, 2.73], [0.78, 2.52, 0.7], [8.34, 8.57, 4.38], [9.72, 5.9, 4.55], [1.56, 1.5, 8.18], [2.3, 9.25, 10.06], [5.04, 1.09, 3.23], [9.39, 1.47, 7.82], [4.5, 6.94, 1.37], [5.97, 3.28, 2.21], [8.48, 10.05, 10.08], [1.78, 7.84, 1.35], [2.46, 1.37, 5.69], [10.38, 8.18, 10.81], [0.45, 7.33, 8.64], [7.14, 1.79, 4.94], [5.46, 8.62, 5.65], [3.49, 0.89, 1.02], [9.72, 2.94, 5.19], [8.7, 9.98, 2.07], [7.44, 8.57, 8.34], [2.47, 5.44, 2.65], [7.57, 10.49, 6.34], [4.2, 4.55, 9.75], [10.25, 7.65, 2.67], [0.36, 9.49, 4.22], [0.17, 0.37, 5.92], [7.7, 6.5, 2.53], [5.95, 6.61, 9.26], [3.43, 7.94, 3.81], [2.62, 9.57, 6.06], [8.33, 2.07, 2.67]], "Ti": [[9.93, 2.78, 1.63], [5.34, 3.25, 8.99], [3.76, 8.13, 5.71], [6.54, 1.1, 6.53], [3.95, 1.81, 4.44], [5.19, 1.6, 1.36], [10.5, 5.62, 8.88], [7.58, 8.41, 2.47], [8.18, 0.2, 0.63], [9.13, 4.4, 5.71], [7.3, 5.54, 8.17], [1.54, 7.37, 10.3]]}}, "density": {"method": "The volume that VASP's r²SCAN+rVV10 gave after the learned potential's quench.", "known_error": "It was 4% from the measured density (root mean square) in 45 oxide glasses and dense films.", "g_per_cm3": 5.67}, "thermal_conductivity": {"method": "Calculated by the harmonic theory of Allen and Feldman, in r²SCAN+rVV10 without spin, by our plane-wave PAW DFT code. That relaxed the cell's atoms again at its volume, to 0.003 eV/Å, and found its force constants by perturbation theory, at 500 eV and Γ. They were interpolated to 4×4×4 wavevectors, with the long-ranged forces of the Born charges. A mode's diffusivity sums its couplings to the others by the heat flux, and we gave that sum's delta function a Gaussian's standard deviation of 1.1 meV, which is four spacings of the lower half of the modes. The modes have Bose–Einstein statistics, and the structure is frozen at every temperature. Anharmonicity, the long free paths of sound waves, any electrons' heat and a film's interfaces are left out.", "known_error": "It usually reads low, and it failed its check on films. For about 55 bulk oxide glasses at room temperature, it gave a median 0.8 of the measured value, and 0.65 to 1.1 for eight in ten. About a quarter of those were measured as diffusivities, which we multiplied by our own heat capacities. For 19 oxide and nitride films the median was 0.8 too, but that range was 0.5 to 1.6, and it predicted the changes between one laboratory's films no better than assuming none. In–Zn and In–Ga–Zn oxides read 0.45 to 0.75, and no oxide of Hf or Zr could be checked. Other temperatures are nearly unchecked, and the cold values can be much lower still, as Si₃N₄'s was at 100 K.", "at_300_k_w_per_m_k": 0.768, "along_x_y_and_z_at_300_k_w_per_m_k": [0.8, 0.747, 0.755], "by_temperature_w_per_m_k": {"100 K": 0.381, "150 K": 0.527, "200 K": 0.634, "250 K": 0.711, "300 K": 0.768, "400 K": 0.841, "500 K": 0.882, "600 K": 0.908}}, "dielectric_response": {"method": "Perturbation theory in r²SCAN+rVV10 by our DFT code, on a shifted 2×2×2 mesh, with the ions' part from the harmonic modes at Γ. One soft mode can dominate that part in a cell.", "known_error": "These weren't themselves checked against measurements. In 356 oxide cells both constants were a median 2% above those of a method in VASP, whose static constant erred by about 25% against measured oxides. That one was 1.6 to 1.8 times too high for five of nine films with much La or Zr, and only 0.4 to 0.6 of the four highest measured constants, those of Nb₂O₅, SrTa₂O₆, LaLuO₃ and a bismuth borate.", "electronic_dielectric_constant": 4.19, "static_dielectric_constant": 19.9, "mean_born_charges_e": {"Ge": 3.77, "Hf": 5.17, "La": 4.38, "O": -2.32, "Ti": 4.72}}, "run_times": ["r²SCAN+rVV10 relaxation, perturbation theory with a field and Allen–Feldman sums in our DFT code (100 atoms): 840 s on 16 vCPUs (AMD EPYC)."]}